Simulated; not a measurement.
{"material": "amorphous SiO₂/largely crystalline HfO₂ with an oxide layer of 75% Ta and 25% P", "family": "dipole layers between amorphous silica and largely crystalline hafnia", "design": {"dopant": "Ta", "codopant": "P", "share": 25}, "added_cations_1e14_per_cm2": {"P": 1.81, "Ta": 5.44}, "method": "Learned potentials made this structure. NEP89 quenched the two films, and PET-MAD relaxed them, and then, with every mass set to 25 u, melted the middle of the stack at 5000 K, held it at 3200 K for 4.5 ps, cooled it to 1400 K in 9 ps and then to 100 K, and relaxed it. r²SCAN at 500 eV (PAW, Γ point, dipole correction) then relaxed it for up to 12 steps, towards 0.12 eV/Å. Atoms tagged 0 stayed where the potentials put them, and those tagged 2 moved as one body. The undoped stacks' and crystalline oxides' values were calculated beforehand in the DFT code, with the same PAW files. A threshold shift is the vacuum step of a blank, which is the same stack with a layer of HfO₂, less this stack's. In trials with P alone, no chain of bonds joined the silica to the hafnia in 3 of 16 cells. The shift of such a cell is that of two separate faces with the oxide between them, and not of a bonded gate stack.", "check_against_measurements": "This method missed its check: for six elements, differences between mean shifts were 0.32 V off, where 0.25 was allowed and predicting no change gives 0.44. That supports a large change's direction, and not its size. The other quantities are unchecked.", "limits": "There is no silicon channel, gate metal or fixed charge, and the layer was put at the interface by hand. The potentials have no explicit long-range electrostatics. PET-MAD's energies favour large dipoles more than r²SCAN's do, so it probably exaggerates differences between layers. The slab's free faces can set its gap. The melt's height is fixed by an assumed volume for each oxide, which the added thickness mostly repeats.", "note": "This is one small glass. Its step scatters from glass to glass by 0.6 to 1.2 V, depending on the layer, so only the mean of many is a prediction. A state's shares are as the DFT code divides it among the atoms, and another division would give other shares.", "zero_of_the_shifts": "The blank only adds HfO₂ to HfO₂, which should shift nothing, yet its vacuum step lies 0.26 ± 0.05 V from that of the stack with no layer, for an unknown cause. So the zero of these shifts is unsure by about that much, and those from the blank were mostly more negative than the measured ones. This layer's mean shift is negative from the blank and positive from the stack with no layer, so the calculation doesn't show which way it moves a threshold.", "threshold_shift_of_all_cells_V": {"mean": -0.209, "standard_error": 0.077, "cells": 125, "mean_from_the_stack_with_no_layer": 0.042}, "r2SCAN": {"vacuum_step_hafnia_less_silica_eV": -2.523, "slab_gap_eV": 3.698, "highest_filled_state_shares": {"Si": 0.04, "O": 0.95, "Hf": 0.0, "P": 0.0, "Ta": 0.01}, "lowest_empty_state_shares": {"Si": 0.0, "O": 0.34, "Hf": 0.06, "P": 0.01, "Ta": 0.59}, "threshold_shift_V": 0.218, "largest_force_left_eV_per_angstrom": 0.285, "dopants": {"P": {"effective_coordination_number": 3.99, "oxygen_bond_angstrom": 1.537, "share_of_its_oxygens_on_Si": 0.25, "share_of_its_oxygens_on_Hf": 0.5}, "Ta": {"effective_coordination_number": 4.9, "oxygen_bond_angstrom": 1.925, "share_of_its_oxygens_on_Si": 0.44, "share_of_its_oxygens_on_Hf": 0.41}}, "Si_O_Si_bridges": 41, "oxygens_on_one_Si": 14, "O_O_bonds": 0}, "structure_from_the_learned_potentials": {"cell_angstrom": [10.5, 10.5, 30.0], "elements": "Si O Si Si Si O O Si O O Si O O O O O Si O Si O O O O Si O Si Si O O O O Si O O O Si Si Si O O O Si Si Si Si O Si O O O O O O Si O O Si O O O O O O O O O Si O O Si O O Hf Hf O O O O Hf O Hf O O O O O O O Hf O O O O Hf Hf O O O Hf Hf O O Hf Hf O O O Hf O O O O O O O Hf Hf O Hf O O O O O O O O Hf O Hf O Hf Hf O O Hf O Hf O Hf O Hf Hf O P O O P Ta O Ta O O O O O O O Ta Ta O Ta Ta O O O O O O O O O", "tags": "0001010000011000011101010110001101000011101101101010110000110100111010112122212111221112112122221221222122112211222122111122111212112112212211111111111111111111111111111111", "positions_angstrom": [[4.517, 4.554, 6.179], [3.075, 4.313, 6.872], [4.161, 9.939, 6.196], [7.142, 8.496, 12.359], [8.043, 7.101, 6.262], [4.207, 1.009, 10.21], [4.951, 3.144, 5.523], [3.866, 0.668, 8.677], [1.1, 3.578, 8.539], [8.564, 9.489, 8.628], [5.426, 1.963, 6.54], [9.79, 0.431, 10.522], [10.253, 2.22, 12.43], [9.339, 2.092, 8.267], [1.422, 2.11, 6.432], [8.844, 5.83, 5.665], [1.598, 0.598, 7.013], [6.133, 7.346, 11.879], [3.438, 0.368, 11.491], [7.59, 9.364, 11.05], [9.036, 8.365, 6.324], [0.544, 3.102, 17.016], [6.899, 2.22, 7.105], [6.389, 3.804, 12.802], [2.257, 0.732, 8.491], [5.332, 6.18, 11.146], [8.941, 9.556, 10.206], [7.51, 6.721, 7.759], [4.508, 1.939, 7.894], [8.569, 0.456, 6.37], [1.691, 8.051, 11.284], [0.341, 8.451, 12.022], [5.689, 4.797, 7.286], [10.457, 5.212, 15.307], [2.621, 10.382, 5.977], [6.006, 6.187, 8.058], [9.541, 4.578, 6.381], [8.461, 1.982, 6.886], [3.782, 6.594, 11.296], [5.769, 6.066, 9.614], [9.812, 8.299, 10.78], [9.264, 9.726, 7.16], [9.942, 4.11, 16.329], [8.792, 1.615, 15.297], [1.624, 3.633, 6.986], [1.869, 0.86, 11.411], [0.284, 0.807, 11.781], [5.227, 0.574, 5.725], [5.732, 2.371, 12.833], [0.638, 4.596, 6.122], [9.716, 4.992, 12.858], [5.017, 7.252, 7.337], [0.184, 9.938, 12.688], [3.193, 7.99, 11.822], [9.304, 4.631, 8.014], [4.519, 5.859, 5.188], [5.155, 7.275, 5.711], [0.322, 10.137, 7.205], [5.568, 4.748, 11.805], [3.82, 9.31, 11.164], [6.736, 7.377, 5.327], [9.631, 7.684, 15.768], [4.384, 8.617, 5.29], [4.37, 9.854, 7.836], [0.363, 7.441, 13.304], [9.773, 3.741, 10.447], [9.446, 3.616, 12.029], [8.979, 3.137, 5.864], [10.37, 1.283, 15.146], [10.008, 3.449, 8.899], [6.43, 9.613, 13.231], [7.733, 1.11, 14.251], [3.627, 2.852, 23.292], [1.947, 6.59, 20.622], [8.87, 1.441, 22.806], [3.629, 1.48, 24.766], [1.879, 3.97, 22.989], [7.064, 7.658, 21.091], [0.128, 2.856, 23.287], [7.013, 2.239, 21.078], [5.284, 6.533, 20.724], [2.436, 10.24, 20.035], [5.375, 1.442, 22.806], [3.624, 6.74, 24.737], [1.897, 2.734, 19.295], [2.069, 7.71, 18.893], [7.064, 8.592, 17.26], [1.882, 9.227, 22.978], [3.618, 3.922, 19.521], [10.432, 0.256, 20.494], [7.127, 4.301, 24.81], [0.116, 2.758, 21.157], [3.624, 4.298, 24.812], [0.13, 8.11, 23.258], [5.375, 5.448, 24.376], [8.876, 3.967, 22.995], [1.969, 10.196, 15.336], [3.633, 9.536, 24.796], [8.88, 0.186, 24.384], [3.352, 6.528, 17.538], [5.375, 3.968, 23.0], [0.129, 4.3, 24.805], [7.13, 8.107, 23.262], [1.737, 1.366, 20.753], [0.126, 6.74, 24.73], [5.373, 6.695, 22.784], [3.632, 2.39, 21.196], [8.858, 6.775, 20.543], [5.384, 9.225, 22.981], [1.879, 6.7, 22.78], [9.58, 8.072, 18.708], [7.704, 6.188, 15.652], [7.124, 1.482, 24.767], [0.131, 9.538, 24.796], [0.129, 1.481, 24.757], [8.943, 1.595, 20.652], [3.631, 8.108, 23.259], [7.124, 6.74, 24.738], [5.308, 1.285, 20.648], [2.102, 5.288, 18.872], [0.122, 5.536, 20.423], [5.596, 4.716, 19.681], [8.871, 6.696, 22.78], [7.134, 9.537, 24.801], [4.682, 2.199, 18.974], [3.527, 5.274, 20.999], [0.272, 7.998, 21.06], [1.879, 5.448, 24.368], [9.466, 4.947, 17.685], [7.124, 2.854, 23.293], [5.496, 1.992, 15.351], [7.467, 4.382, 18.863], [8.877, 5.448, 24.37], [8.043, 5.005, 20.645], [3.688, 7.75, 21.172], [5.382, 0.186, 24.385], [1.883, 1.444, 22.804], [0.315, 3.993, 19.157], [8.879, 9.225, 22.978], [1.882, 0.186, 24.382], [9.051, 2.968, 19.209], [0.821, 9.246, 19.332], [4.872, 2.733, 16.987], [2.552, 7.253, 15.954], [7.378, 1.031, 17.841], [3.25, 8.178, 13.441], [0.778, 0.13, 17.81], [6.318, 5.452, 15.615], [5.719, 0.765, 13.916], [7.86, 3.494, 12.238], [3.275, 8.902, 15.18], [8.761, 3.218, 15.643], [3.025, 1.907, 16.624], [6.039, 0.373, 17.464], [7.9, 0.483, 19.166], [4.811, 9.922, 15.125], [8.245, 7.605, 13.204], [7.658, 6.388, 18.634], [8.523, 7.443, 17.255], [5.422, 9.073, 18.199], [3.876, 8.954, 17.244], [1.324, 1.185, 16.416], [9.528, 6.487, 14.13], [5.344, 9.942, 19.863], [8.45, 0.832, 16.769], [6.339, 4.673, 14.255], [4.0, 0.643, 12.957], [4.977, 7.251, 18.778], [6.37, 4.437, 16.772], [6.948, 2.496, 17.92], [3.903, 4.472, 17.504], [5.149, 6.39, 15.826]]}, "structure_after_r2SCAN": {"cell_angstrom": [10.5, 10.5, 30.0], "elements": "Si O Si Si Si O O Si O O Si O O O O O Si O Si O O O O Si O Si Si O O O O Si O O O Si Si Si O O O Si Si Si Si O Si O O O O O O Si O O Si O O O O O O O O O Si O O Si O O Hf Hf O O O O Hf O Hf O O O O O O O Hf O O O O Hf Hf O O O Hf Hf O O Hf Hf O O O Hf O O O O O O O Hf Hf O Hf O O O O O O O O Hf O Hf O Hf Hf O O Hf O Hf O Hf O Hf Hf O P O O P Ta O Ta O O O O O O O Ta Ta O Ta Ta O O O O O O O O O", "tags": "0001010000011000011101010110001101000011101101101010110000110100111010112122212111221112112122221221222122112211222122111122111212112112212211111111111111111111111111111111", "positions_angstrom": [[4.517, 4.554, 6.179], [3.075, 4.313, 6.872], [4.161, 9.939, 6.196], [7.111, 8.225, 12.373], [8.043, 7.101, 6.262], [4.212, 0.822, 10.238], [4.951, 3.144, 5.523], [3.866, 0.668, 8.677], [1.1, 3.578, 8.539], [8.564, 9.489, 8.628], [5.426, 1.963, 6.54], [9.686, 0.319, 10.598], [10.283, 2.092, 12.446], [9.339, 2.092, 8.267], [1.422, 2.11, 6.432], [8.844, 5.83, 5.665], [1.598, 0.598, 7.013], [6.274, 6.95, 11.909], [3.363, 0.162, 11.457], [7.574, 9.132, 11.093], [9.036, 8.365, 6.324], [0.378, 2.632, 16.935], [6.899, 2.22, 7.105], [6.319, 3.453, 12.855], [2.257, 0.732, 8.491], [5.385, 5.88, 11.141], [8.898, 9.432, 10.217], [7.51, 6.721, 7.759], [4.508, 1.939, 7.894], [8.569, 0.456, 6.37], [1.658, 7.667, 11.306], [0.359, 8.271, 12.005], [5.689, 4.797, 7.286], [10.348, 4.714, 15.05], [2.621, 10.382, 5.977], [6.006, 6.187, 8.058], [9.541, 4.578, 6.381], [8.461, 1.982, 6.886], [3.854, 6.353, 11.294], [5.797, 5.918, 9.603], [9.831, 8.196, 10.758], [9.264, 9.726, 7.16], [9.862, 3.674, 16.145], [8.623, 1.149, 15.314], [1.624, 3.633, 6.986], [1.829, 0.732, 11.309], [0.274, 0.668, 11.768], [5.227, 0.574, 5.725], [5.705, 1.996, 12.84], [0.638, 4.596, 6.122], [9.658, 4.921, 12.666], [5.017, 7.252, 7.337], [0.286, 9.771, 12.648], [3.172, 7.704, 11.817], [9.304, 4.631, 8.014], [4.519, 5.859, 5.188], [5.155, 7.275, 5.711], [0.322, 10.137, 7.205], [5.599, 4.423, 11.786], [3.689, 9.082, 11.174], [6.736, 7.377, 5.327], [9.535, 7.113, 15.868], [4.384, 8.617, 5.29], [4.37, 9.854, 7.836], [0.343, 7.323, 13.359], [9.672, 3.587, 10.446], [9.404, 3.442, 12.028], [8.979, 3.137, 5.864], [10.19, 0.754, 15.152], [10.008, 3.449, 8.899], [6.188, 9.231, 13.182], [7.566, 0.632, 14.275], [3.338, 2.155, 23.413], [1.653, 5.985, 20.697], [8.582, 0.744, 22.927], [3.34, 0.782, 24.887], [1.591, 3.273, 23.11], [6.771, 7.017, 21.208], [-0.16, 2.158, 23.408], [6.72, 1.574, 21.11], [4.987, 5.862, 20.869], [2.192, 9.67, 20.158], [5.087, 0.744, 22.927], [3.336, 6.042, 24.858], [1.538, 2.152, 19.37], [1.875, 7.146, 18.991], [7.006, 7.771, 17.546], [1.593, 8.529, 23.099], [3.283, 3.29, 19.601], [10.162, -0.356, 20.552], [6.839, 3.603, 24.931], [-0.179, 2.069, 21.349], [3.335, 3.6, 24.933], [-0.158, 7.412, 23.379], [5.087, 4.751, 24.496], [8.587, 3.27, 23.116], [1.788, 9.579, 15.41], [3.345, 8.838, 24.917], [8.592, -0.512, 24.504], [3.188, 5.98, 17.571], [5.087, 3.27, 23.121], [-0.159, 3.603, 24.926], [6.842, 7.409, 23.383], [1.44, 0.788, 20.864], [-0.162, 6.042, 24.851], [5.084, 5.998, 22.905], [3.331, 1.772, 21.29], [8.553, 6.057, 20.693], [5.096, 8.527, 23.102], [1.591, 6.002, 22.9], [9.447, 7.403, 18.791], [7.484, 5.639, 15.755], [6.836, 0.784, 24.888], [-0.157, 8.84, 24.917], [-0.159, 0.784, 24.878], [8.706, 1.019, 20.73], [3.343, 7.41, 23.38], [6.836, 6.043, 24.859], [4.991, 0.63, 20.723], [1.861, 4.725, 18.919], [-0.206, 4.89, 20.404], [5.236, 4.027, 19.849], [8.583, 5.999, 22.901], [6.845, 8.839, 24.922], [4.375, 1.544, 19.049], [3.183, 4.624, 21.094], [0.03, 7.35, 21.174], [1.59, 4.751, 24.489], [9.516, 4.639, 17.468], [6.836, 2.156, 23.414], [5.326, 1.528, 15.42], [7.073, 3.68, 19.141], [8.588, 4.75, 24.492], [7.576, 4.364, 20.937], [3.405, 7.093, 21.293], [5.094, -0.512, 24.506], [1.595, 0.746, 22.925], [0.089, 3.516, 18.959], [8.591, 8.528, 23.1], [1.594, -0.512, 24.503], [8.834, 2.512, 19.308], [0.598, 8.666, 19.414], [4.63, 2.158, 17.075], [2.378, 6.684, 15.984], [7.206, 0.421, 17.876], [3.218, 7.772, 13.444], [0.574, -0.456, 17.862], [6.123, 4.896, 15.751], [5.547, 0.387, 13.926], [7.865, 3.236, 12.459], [3.169, 8.353, 15.233], [8.621, 2.764, 15.602], [2.803, 1.313, 16.677], [5.956, -0.366, 17.472], [7.822, -0.102, 19.165], [4.605, 9.504, 15.132], [8.237, 7.456, 13.308], [7.61, 5.554, 18.802], [8.522, 6.611, 17.359], [5.368, 8.362, 18.302], [3.869, 8.229, 17.229], [1.122, 0.568, 16.435], [9.539, 6.26, 14.061], [5.215, 9.328, 19.923], [8.279, 0.4, 16.788], [6.065, 4.2, 14.351], [3.841, 0.398, 12.966], [4.791, 6.591, 18.936], [6.18, 3.845, 16.884], [6.659, 1.845, 18.055], [3.667, 3.87, 17.59], [4.94, 5.818, 16.008]]}, "run_times": ["melt and quench of 2 cells with the learned potential PET-MAD, 64 runs (172 atoms): 3,131 to 8,071 s each on 4 vCPUs (AMD EPYC).", "r²SCAN relaxation, 128 runs (172 atoms): 114 to 1,486 s each on 16 vCPUs (AMD EPYC, Intel Xeon).", "HSE06 single point, 4 runs (172 atoms): 612 to 1,026 s each on 16 vCPUs (AMD EPYC, Intel Xeon)."]}